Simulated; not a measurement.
{"formula": "Cs3In5Ga4", "space_group": "I-4m2", "property": "Bader charges", "method": {"name": "r²SCAN, with Bader's analysis of the density", "program": "our DFT code", "known_error": "In our tests on over 100 crystals, our DFT code's and VASP's mean charges of an element differed by 0.01 e in the median, and by about 0.3 e at most, in perchlorates, where our DFT code's match a calculation with all the electrons."}, "notes": ["Sites are numbered by element in the order of the structure's list, and are given only where an element's atoms differ by 0.05 e or more.", "A Bader charge is not an oxidation state: in a salt it's usually smaller, and in an alloy it also counts how the atoms share the space.", "Our own script averages the atoms' charges, and gives any maximum of the density on a bond between two like atoms of a non-metal or metalloid to those atoms."], "caution": "The crystal's structure or ground state is in some doubt; see the notes after the results.", "structure": {"cell": {"a": 6.844, "c": 16.014}, "sites": [["Cs", "2a", 0, 0, 0], ["Cs", "4f", 0, 0.5, 0.1256], ["In", "2b", 0, 0, 0.5], ["In", "8i", 0.209, 0, 0.223], ["Ga", "8i", 0.3198, 0, 0.3946]], "relaxed_in": "r²SCAN", "starting_structure": "a calculated one from the Open Quantum Materials Database"}, "values": {"mean_charges_e": {"Cs": 0.69, "In": -0.13, "Ga": -0.35}, "charges_of_unlike_sites_e": {"In1": 0.0, "In2": -0.17}, "mean_basin_volumes_Å3": {"Cs": 37.4, "In": 30.5, "Ga": 27.6}}, "ground_state": {"method": "r²SCAN", "program": "our DFT code", "energy_above_hull_meV_per_atom": 0, "magnetic_order": "none"}, "notes_on_the_results": {"notes": ["The remaining notes are on the crystal's structure and ground state.", "In r²SCAN, a gap as narrow as this crystal's is often half the real one, or less."]}, "run_times": {"this_property": ["Our DFT code, r²SCAN single point with Bader charges (12 atoms, 147 k-points): 57 s on 4 vCPUs (Intel Xeon)."]}}